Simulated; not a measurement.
{"formula": "TiCr2", "space_group": "P6_3/mmc", "property": "the elastic constants, and the bulk, shear and Young's moduli", "method": {"name": "small strains, starting from the crystal as relaxed in BLYP", "program": "our DFT code", "run_in": "BLYP", "as_run": ["Our DFT code strained the relaxed crystal, in BLYP."], "in_general": "The cell is strained slightly along each independent direction, its atoms are relaxed, and the elastic constants are read from the stresses, in the ground state's own method and magnetic order. The moduli are Hill's means for a dense polycrystal at 0 K. They say how a perfect crystal gives at first, and nothing of when it yields or breaks. Our DFT code, VASP or ABINIT gives the forces and stresses, and our own scripts fit the constants to them. Outside our DFT code they also relax the atoms, and they correct VASP's stress for its cutoff."}, "notes": ["Our DFT code strained the relaxed crystal, in BLYP."], "structure": {"cell": {"a": 4.933, "c": 7.883}, "sites": [["Ti", "4f", "1/3", "2/3", 0.0603], ["Cr", "2a", 0, 0, 0], ["Cr", "6h", 0.8298, 0.6596, 0.25]], "relaxed_in": "BLYP", "starting_structure": "a measured one from the Crystallography Open Database"}, "values": {"bulk_modulus_in_GPa": 183, "shear_modulus_in_GPa": 57, "Young's_modulus_in_GPa": 154}, "notes_on_the_results": {"notes": ["Elastic constants in GPa (atoms relaxed under strains of about 2%, x along a and y in the plane of a and b): C₁₁ = 278, C₁₂ = 134, C₁₃ = 139, C₃₃ = 263, C₄₄ = 42.3.", "A polycrystal, by Hill's mean: bulk modulus 183 GPa, shear modulus 56.7 GPa, Young's modulus 154 GPa, Poisson's ratio 0.36."]}, "run_times": {"this_calculation": ["Our DFT code, BLYP relaxation in a fixed cell for the elastic constants, 4 runs (12 atoms, 1,764 k-points): from 10 s (3 steps) to 2.0 min (4 steps) on 16 vCPUs (AMD EPYC), summing to 3.9 min."]}}